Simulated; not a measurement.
{"film": "amorphous In–Ga–Zn oxide (In:Ga:Zn = 10:1:1)", "defect": "an added O₂ molecule", "series": "O₂ molecules in amorphous In–Ga–Zn oxide (In:Ga:Zn = 10:1:1), from site to site", "method": "Plane-wave PAW DFT in our DFT code, at the one k-point (¼, ¼, ¼) and at the film's own fixed lattice. r²SCAN found the structures, with the middle of a smooth cutoff at 330 eV in the searches and then at 540 eV. HSE06, DD-PBE0 and HISS are single points at those structures, at 510 eV. DD-PBE0 has 1/ε∞ = 0.25 of exact exchange, by the film's calculated ε∞, and HISS is a double range-separated hybrid. An even number of electrons was relaxed without spin, and then tested for a lower magnetic state in r²SCAN, but not in the hybrids. \"HSE06, relaxed\" is no single point, but has each structure converged again in HSE06. At each charge DFT relaxed starting structures about the site. Where a first round of those gave a form of the wanted sort, with an even number of electrons, a learned potential proposed more. The lowest form of that sort was taken, which needn't be the lowest in the cell. Where hops were searched, it then settled, step by step, into any lower minimum that it reaches with its charge kept, either over less than 0.2 eV or, if that minimum is no hop away, by a way no higher than its lowest hop. The film wasn't annealed about it. The two added O stay bonded: as a molecule at 0, a superoxide at −1 and a peroxide at −2. Unlike other even forms, the molecule was relaxed with spin, as a triplet, and has to keep at least 1.4 of its spin of 2 on its own atoms. Two separate added O may lie lower, and so may the charge −4, as two oxide ions. The first starts lay within about 3.5 Å of the chosen O, and were followed wherever they relaxed to. No dispersion correction was added, which would lower a molecule's energy in the film. Its turning and rattling are treated as harmonic vibrations, which is crude in a wide void. A formation energy has the Fermi level at the same method's conduction edge, counts O from ½O₂ at rest, and has Kumagai and Oba's correction for a charge's images. A level (q/q′) is the Fermi level at which those charges' lowest forms tie. Unless they say otherwise, levels are counted from the same method's conduction edge in the perfect cell, with its atoms at rest, so a positive one is in the band. The valence edge is that cell's highest filled level, and a level under it means that the holes would rather be in the band. Two charges' forms may lie at different places, and what is calculated from both then includes the energy of that move. The edges are from a 2×2×2 mesh through Γ. Electrons that spread over more than a quarter of the atoms are the band's, and give no value. Atoms' charges and spins, lengths and harmonic wavenumbers are r²SCAN's, the last with all but the defect's own atoms held. A free energy adds the ideal gases, those atoms' modes and an O₂'s spin states, less the chosen O's three modes for each O of the film that those atoms include or replace, and no other change in the film's vibrations or edges. To see whether the glass itself had relaxed, each of r²SCAN's forms was undone and relaxed, which can miss a gain. A form one hop away wasn't, and may include one. It's the end of a hop that was recorded, and others may end lower. In, Ga and Zn count as bonded to O, F or N within 2.65, 2.35 and 2.5 Å, and to Cl within 0.35 more. Two anions are bonded within 2.1 Å, or 2.3 with Cl. A metal's count of O leaves out an added O₂. Its bond to O is broken or made if it passes that length by 0.15 Å on both sides. Coordinates are in Å from the middle of the defect's anions, or from the O that has most of a lone hole, as are a form's distances to the chosen site and to other forms. The film's change leaves out any atom that is added or taken out, with its bonds.", "film's_making": "The film is modelled by 7 cubic, periodic and stoichiometric cells of 177 atoms, with no surface and no hydrogen of their own. A learned potential cooled each from a melt, at 30 K/ps from 1,900 to 700 K, at no pressure. Most compositions were cooled more slowly, but those like this one then tend to crystallise. 1 more of this film's cells was dropped for beginning to crystallise. r²SCAN relaxed the cells to zero pressure, though a cube keeps a shear stress of about 1 GPa, and aged them: it put a vacancy (neutral, and +2) or a proton at each O, or a hydride beside each metal atom, relaxed, undid that and relaxed again, and kept any form that was over 0.04 eV lower with no O–O or metal–metal bond. A wider search can still find lower ones. A sputtered or ALD film isn't made so, and its structure may differ.", "known_errors": "At 30 sites of ten such defects in three compositions, r²SCAN's search was repeated with up to twice the starts and other random shakes. Of their 55 forms, 51 kept their energy within 0.05 eV. The other four differed by 0.3 to 0.5 eV (20 to 35% of r²SCAN's mean gap), two each way, so a search can miss a lower form. In cells four times as large, relaxed again in r²SCAN at the lower cutoff and with no new search, 55 formation energies moved by 0.13 eV, and 39 levels by 0.12 (root mean squares; both about 9% of that gap). Those of charged added O, of two holes and of two trapped electrons moved by up to 0.5. At the same structures, 16 r²SCAN levels differed in VASP by 0.04 eV, and 47 formation energies by 0.08 (root mean squares; 3 and 6% of that gap). From each method's conduction edge, 27 two-electron levels of added O, and of N, F or Cl in an O's place, lay on average 0.60 eV higher in r²SCAN than in the RPA with G₀W₀'s edge, and 0.42 higher in HSE06 (20 and 14% of G₀W₀'s gap). DD-PBE0's and HISS's differed from the RPA's by 2 and 4% of it (root mean squares).", "lab_check": "No energy or level of this defect in an amorphous film was compared with a measurement, so those and their trends with composition are unchecked. We found no sound measured energy of a peroxide of In, Ga or Zn. In crystals, the enthalpies of making Li₂O₂, SrO₂ and BaO₂ from their metals' oxides and O₂ were compared with measured ones, at 298 K and with r²SCAN's harmonic modes. HSE06's were too high by 0.29 eV for each added O (a root mean square; 49% of their size), which misses our bar of 0.2 eV, DD-PBE0's by 49%, HISS's by 41% and r²SCAN's by 27%. HSE06's changes between metals were off by 17% of the measured changes, within our bar of 50%. HSE06's gap of amorphous InGaZnO₄ is 21% under measured ones, and DD-PBE0's and HISS's are 8 to 9% over.", "cell": {"atoms": "In60 Ga6 Zn6 O105", "side_Å": 13.35, "film's_density_g/cm³": 6.57}, "site": "cell 5, site 114, an O that was chosen beside its cell's widest void", "cell's_gap_eV": {"r²SCAN": 0.99, "HSE06": 2.01, "DD-PBE0": 2.7, "HISS": 2.91, "HSE06, relaxed": 2.12}, "calculated_static_permittivity_in_the_correction": 14.6, "charges": [{"charge": "0", "starting_structures": "28, of which 3 shared their charge with a band, or had another spin on the molecule", "it_is": "a triplet O₂ molecule", "bonds": ["O–O at 1.233 Å"], "its_anions": [{"atom": "O", "its_metals_(and_how_many_O_each_has)": "none", "Bader_charge_e": -0.04, "spin": 0.93}, {"atom": "O", "its_metals_(and_how_many_O_each_has)": "In at 2.43 Å (5 O)", "Bader_charge_e": -0.25, "spin": 0.69}], "from_the_chosen_site_Å": 2.3, "film's_change": {"furthest_move": "In by 0.45 Å", "bonds_broken": "1 In–O", "bonds_made": "1 In–O"}, "atoms_within_3.5_Å_xyz": "O -0.09 -0.61 0.00; O 0.09 0.61 0.00; O -1.96 -0.48 -1.62; O 2.34 -1.22 -0.11; O -1.98 -1.69 0.91; In -0.22 1.99 1.98; In 2.29 0.27 -1.62; O 1.70 0.85 2.18; Ga 2.20 -0.87 1.67; O 0.77 1.48 -2.42; In -2.75 1.26 -0.75; O -1.33 2.82 0.20; O -1.01 0.40 3.05; O -0.15 -3.33 -0.41; In -2.17 -2.48 -1.04; In -0.61 -2.88 1.84; In -1.11 0.39 -3.30", "its_own_atoms'_wavenumbers_cm⁻¹": [1374, 286, 243, 189, 155, 134], "formation_energy_eV": {"r²SCAN": 1.07, "HSE06": 1.66, "DD-PBE0": 1.65, "HISS": 1.69, "HSE06, relaxed": 1.6}, "to_add_for_a_free_energy_eV": {"against": "0.2 bar of O₂", "100 °C": 0.66, "250 °C": 0.91}}, {"charge": "−1", "starting_structures": "14", "it_is": "a superoxide ion", "bonds": ["O–O at 1.331 Å"], "its_anions": [{"atom": "O", "its_metals_(and_how_many_O_each_has)": "In at 2.24 Å (5 O), In at 2.33 Å (5 O)", "Bader_charge_e": -0.5, "spin": 0.36}, {"atom": "O", "its_metals_(and_how_many_O_each_has)": "In at 2.41 Å (5 O)", "Bader_charge_e": -0.35, "spin": 0.51}], "from_the_chosen_site_Å": 2.3, "film's_change": {"furthest_move": "O by 0.87 Å", "move_over_0.5_Å": "1 O", "bonds_made": "2 In–O"}, "atoms_within_3.5_Å_xyz": "O 0.50 0.30 0.31; O -0.50 -0.30 -0.31; In 2.10 -0.29 -1.28; In -0.17 1.49 2.10; O 0.78 0.98 -2.27; O -1.33 2.36 0.39; In -2.69 0.69 -0.54; O 2.19 -1.86 0.15; O -1.78 -2.11 1.04; O -2.39 -1.11 -1.68; O 1.80 0.31 2.58; Ga 2.20 -1.39 1.89; In -0.30 2.91 -1.48; In -1.13 -0.16 -3.12; O -1.84 1.62 -2.33; O -1.01 -0.02 3.25; O 1.26 2.94 1.40", "its_own_atoms'_wavenumbers_cm⁻¹": [1135, 432, 280, 254, 211, 195], "highest_filled_Kohn–Sham_level,_where_it's_over_the_valence_edge_and_lies_at_the_defect,_from_the_conduction_edge_eV": {"r²SCAN": -0.62, "HSE06": -1.71, "HSE06, relaxed": -1.63}, "formation_energy_eV": {"r²SCAN": 0.84, "HSE06": 1.15, "DD-PBE0": 0.82, "HISS": 0.56, "HSE06, relaxed": 1.05}, "of_which_the_images'_correction_in_r²SCAN_eV": 0.06, "to_add_for_a_free_energy_eV": {"against": "0.2 bar of O₂", "100 °C": 0.71}}, {"charge": "−2", "starting_structures": "40", "it_is": "a peroxide ion", "bonds": ["O–O at 1.511 Å"], "its_anions": [{"atom": "O", "its_metals_(and_how_many_O_each_has)": "In at 2.11 Å (4 O), In at 2.47 Å (5 O), In at 2.48 Å (5 O)", "Bader_charge_e": -0.73}, {"atom": "O", "its_metals_(and_how_many_O_each_has)": "In at 2.11 Å (5 O), In at 2.52 Å (5 O), In at 2.55 Å (4 O)", "Bader_charge_e": -0.72}], "from_the_chosen_site_Å": 3.75, "film's_change": {"furthest_move": "O by 1.12 Å", "move_over_0.5_Å": "2 O", "bonds_broken": "3 In–O", "bonds_made": "1 In–O"}, "its_own_atoms'_wavenumbers_cm⁻¹": [838, 520, 448, 298, 235, 154], "highest_filled_Kohn–Sham_level,_where_it's_over_the_valence_edge_and_lies_at_the_defect,_from_the_conduction_edge_eV": {"r²SCAN": -0.55, "HSE06, relaxed": -1.49}, "formation_energy_eV": {"r²SCAN": 0.93, "HSE06": 0.95, "DD-PBE0": 0.32, "HISS": -0.22, "HSE06, relaxed": 0.84}, "of_which_the_images'_correction_in_r²SCAN_eV": 0.31, "to_add_for_a_free_energy_eV": {"against": "0.2 bar of O₂", "100 °C": 0.74}}], "between_the_charges'_forms_in_r²SCAN_Å": {"0 and −1": 0.5, "0 and −2": 2.3, "−1 and −2": 1.9}, "levels_from_the_conduction_edge_eV": {"(0/−2)": {"r²SCAN": -0.07, "HSE06": -0.36, "DD-PBE0": -0.66, "HISS": -0.96, "HSE06, relaxed": -0.38}, "(0/−1)": {"r²SCAN": -0.23, "HSE06": -0.52, "DD-PBE0": -0.83, "HISS": -1.14, "HSE06, relaxed": -0.55}, "(−1/−2)": {"r²SCAN": 0.09, "HSE06": -0.2, "DD-PBE0": -0.5, "HISS": -0.78, "HSE06, relaxed": -0.22}}, "correlation_energy_U,_the_second_electron's_level_less_the_first's_eV": {"r²SCAN": 0.31, "HSE06": 0.32, "DD-PBE0": 0.33, "HISS": 0.36, "HSE06, relaxed": 0.33}, "stablest_of_these_charges_at_the_conduction_edge,_before_any_hop": {"r²SCAN": "−1", "HSE06": "−2", "DD-PBE0": "−2", "HISS": "−2", "HSE06, relaxed": "−2"}, "those_methods_agree_on_it": false, "note_on_the_runs": "A run of rough relaxations has up to four, with the time of all and the steps of the longest.", "run_times": ["rough r²SCAN relaxations of a search, in our DFT code, 8 runs (177 to 179 atoms): 34 to 2,226 s each on 8 vCPUs (AMD EPYC, AMD EPYC 9755, Intel Xeon).", "rough r²SCAN relaxations of a search, in our DFT code, 27 runs (177 to 179 atoms): 114 to 1,982 s each on 4 vCPUs (AMD EPYC, Intel Xeon).", "relaxations with a learned potential, and not DFT, 2 runs (179 atoms): 7 to 9 s each on one shared H100.", "r²SCAN relaxation and single point, in our DFT code (179 atoms): 546 s on 16 vCPUs (AMD EPYC).", "single points in HSE06, DD-PBE0, HISS, with the search for lower states, in our DFT code, 3 runs (179 atoms): 51 to 338 s each on one H100.", "HSE06 relaxation and single point, in our DFT code, 3 runs (179 atoms): 26 to 109 s each on one H100.", "r²SCAN force constants by finite differences, in our DFT code, 4 runs (177 to 179 atoms): 435 to 1,645 s each on 8 vCPUs (AMD EPYC, AMD EPYC 9755).", "r²SCAN relaxation and single point, in our DFT code, 3 runs (177 to 179 atoms): 229 to 545 s each on 8 vCPUs (AMD EPYC, AMD EPYC 9755).", "the molecule O₂ in each method, in our DFT code (2 atoms): 82 s on one H200.", "r²SCAN relaxation and single point, in our DFT code (177 atoms): 12 s on one H200.", "single points in HSE06, DD-PBE0, HISS, with the search for lower states, in our DFT code (177 atoms): 42 s on one H200.", "HSE06 relaxation and single point, in our DFT code (177 atoms): 22 s on one H200.", "single points in r²SCAN, HSE06, DD-PBE0, HISS, with the search for lower states, in our DFT code (177 atoms): 136 s on one H200.", "single points in HSE06, with the search for lower states, in our DFT code (177 atoms): 42 s on one H200."]}